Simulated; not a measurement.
{"formula": "ErCrO4", "space_group": "I4_122", "property": "refractive index and optical absorption", "method": {"name": "r²SCAN+U by independent particles, moved to HSE06's gap, without excitons, local fields, phonons or spin–orbit coupling", "program": "our DFT code", "known_error": "We have no test on magnets or with 4f electrons held in the core, and in our tests on 54 other crystals with direct gaps over 1.2 eV, it missed the refractive index measured below the gap by 3% on average."}, "notes": ["HSE06 can hold up moments and open a false gap in a compound that is really a metal, as many with one d electron or a mixed valence are.", "The onsets share the error of HSE06's gap. In our tests on 44 magnetic insulators of 3d metals, HSE06 missed the measured gap, mostly an edge of absorption, by 0.7 eV on average, and was usually too wide.", "Coordinates of k are in the reciprocal axes of the conventional cell.", "The remaining notes are on the crystal's structure and ground state.", "Er is calculated as trivalent, with its 4f electrons held in the core, so their moment and levels are left out. Its PAW file is pslibrary's, regenerated with an added f projector that was set by agreement with VASP.", "r²SCAN+U can choose the wrong magnetic order, or give one to a crystal that really has none.", "With a U, an order of the d orbitals can distort a crystal far more than it really does."], "caution": "Some of these results are doubtful; see the notes after them.", "structure": {"cell": {"a": 7.046, "c": 6.193}, "sites": [["Er", "4a", 0, 0, 0], ["Cr", "4b", 0, 0, 0.5], ["O", "16g", 0.0048, 0.6841, 0.9256]], "relaxed_in": "r²SCAN+U (U = 1 eV on Cr)", "starting_structure": "a measured one from the Crystallography Open Database"}, "values": {"refractive_index_at_long_wavelengths": 2.17, "electronic_permittivity": 4.71, "refractive_index_at_589_nm": 2.54, "refractive_index_at_589_nm_by_polarisation": {"across c": 2.49, "along c": 2.62}, "birefringence_at_long_wavelengths": 0.176, "birefringence_at_589_nm": 0.132, "abbe_number": null, "onset_of_direct_absorption_at_1_per_μm_eV": 2.33, "onset_above_band_gap_eV": 0.39, "onset_of_direct_absorption_at_10_per_μm_eV": 2.35, "direct_absorption_at_589_nm_per_μm": 0, "efficiency_of_an_ideal_solar_cell_0.5_μm_thick_by_direct_absorption_percent": 9.2}, "ground_state": {"method": "r²SCAN+U", "program": "our DFT code", "energy_above_hull_meV_per_atom": 0, "magnetic_order_without_4f_moments": "ferromagnetic"}, "notes_on_the_results": {"notes": ["Every transition is moved up by 1.71 eV, which makes the least direct gap 2.33 eV, as in HSE06. The band gap in HSE06 is 1.95 eV, and without phonons nothing is absorbed between the two.", "The transition across r²SCAN+U's least direct gap, at a point near k = (0.37, 0.37, 0.22), is weak: its Kane energy 2|p|²/m is 0.03 eV, as a mean over polarisations (0.03 across c and 0.01 along c). No transition at that point up to 3.0 eV higher has a mean Kane energy of 1 eV. But absorption is strong just above that gap, so the transition across the least direct gap doesn't describe the edge.", "Up to 9 eV, the mean ε₂, smoothed, has 5 peaks, of which the lowest in energy and the most prominent are 6.6 at 2.5 eV, 2.9 at 4.7 eV, 3.2 at 5.7 eV and 5.7 at 7.8 eV.", "The mean index doesn't rise from 656 nm to 486, where it is 2.38 and 1.42, so it has no Abbe number.", "Sunlight (AM1.5G) offers 15.8 mA/cm² above the band gap of 1.95 eV, of which a film 500 nm thick on a mirror, with no reflection at its front, absorbs 6.2 by direct transitions. With only the radiative loss of a perfect absorber with that gap, a film's efficiency would be 9.2%. With so indirect a gap a real film also absorbs with a phonon's help, as silicon does, and could be far more efficient. That is as uncertain as the absorption near the edge.", "The shift exceeds the gap that it corrects, so the strength of the absorption near the edge is uncertain. Where that absorption is strong, the index is uncertain too, even at long wavelengths. In a magnet one shift for all transitions is crude, and those within an ion's own shell, which colour many such crystals, are missing. The 4f electrons of Er are held in the core, so every transition from or to them is missing, and the real crystal can absorb light below these onsets.", "The remaining notes are on the crystal's structure and ground state.", "The crystal's structure is within 0.1 Å of space group I4_1/amd.", "The crystal's relaxation began in space group I4_1/amd with 12 atoms in the primitive cell, and didn't keep that symmetry.", "In our tests on oxides of tetravalent or pentavalent Cr, so narrow a gap in r²SCAN with a U was typically a quarter of HSE06's. So it may be several times too narrow, though the only one that we could set against measurement was too wide."]}, "run_times": {"this_property": ["Our DFT code, HSE06 single point with band energies (12 atoms, 45 k-points, bands at 8 k-points, spin-polarised): 9.2 min on 16 vCPUs (AMD EPYC).", "Our DFT code, r²SCAN+U single point with independent-particle optics, 2 runs (12 atoms, 256 k-points, spin-polarised): 73 s (1 k-point for the optics, 36 empty bands) and 8.2 min (55 empty bands) on 4 vCPUs (AMD EPYC).", "Together these used 3.1 vCPU-hours."]}}